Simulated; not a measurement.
{"formula": "HfRh5Ge", "space_group": "P4/mmm", "property": "plasma frequency and Fermi velocity", "method": {"name": "r²SCAN", "program": "The DFT code and BoltzTraP2 26.3.1", "known_error": "In our tests on 28 metals, its plasma frequencies missed the measured ones by 13% in the median and were mostly too high, most of all in the magnets Fe and FeSn, at 1.7 and 2.6 times the measured."}, "notes": ["BoltzTraP2 interpolated the bands from 450 irreducible k-points. The sums over the Fermi surface are at 300 K, without spin–orbit coupling. The plasma frequency is Drude's, unscreened. All electrons are taken to have one mean free path λ, which isn't calculated. Correlations that make electrons heavier are left out."], "structure": {"cell": {"a": 4.004, "c": 6.659}, "sites": [["Hf", "1a", 0, 0, 0], ["Rh", "1c", 0.5, 0.5, 0], ["Rh", "4i", 0, 0.5, 0.2843], ["Ge", "1d", 0.5, 0.5, 0.5]], "relaxed_in": "r²SCAN", "starting_structure": "a calculated one from the Alexandria database"}, "values": {"plasma_frequency_eV": 4.8, "rms_fermi_velocity_1e5_m_per_s": 4.35, "resistivity_times_mean_free_path_1e-16_ohm_m2": 10.1, "lowest_plasma_frequency_eV": 4.74, "highest_plasma_frequency_eV": 4.83, "resistivity_times_mean_free_path_along_best_axis_1e-16_ohm_m2": 9.95, "resistivity_times_mean_free_path_along_worst_axis_1e-16_ohm_m2": 10.1}, "ground_state": {"method": "r²SCAN", "program": "dft", "energy_above_hull_meV_per_atom": 78, "magnetic_order": "none"}, "notes_on_the_results": {"notes": ["The plasma frequency is 4.83 eV in the ab plane and 4.74 along c, with a root mean square of 4.80. On their own k-mesh, these sums have 0.71 states per eV and atom at the Fermi level.", "The resistivity times λ is 10.1 × 10⁻¹⁶ Ω m² in the ab plane and 9.95 along c, with a harmonic mean of 10.1."]}, "run_times": {"this_property": ["r²SCAN single point with band energies, 2 runs (7 atoms, 392 k-points): 27 s (bands at 75 k-points) and 34 s (bands at 180 k-points) on 4 vCPUs (Intel Xeon).", "r²SCAN single point with band energies, 3 runs (7 atoms, 392 k-points): from 8 s (bands at 450 k-points) to 19 s (bands at 320 k-points) on 16 vCPUs, summing to 39 s.", "BoltzTraP2, band interpolation and Boltzmann transport, 3 runs (7 atoms, 9 bands): from 10 s (180 irreducible k-points) to 11 s (450 irreducible k-points) on 4 vCPUs (Intel Xeon), summing to 32 s.", "Together these used 17 vCPU-minutes."]}}